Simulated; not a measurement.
{"property": "adsorption energy beyond DFT", "adsorbate": "SiCl4", "adsorbate_name": "silicon tetrachloride", "adsorbate_formula": "Cl4Si", "surface": "bare Cu(111)", "series": ["Adsorption of the chlorosilanes on bare Cu(111), changing the number of Cl", "Adsorption of the methylchlorosilanes on bare Cu(111), changing the number of Cl", "Adsorption of SiClx on bare Cu(111), changing the number of Cl", "Adsorption of the compounds SiX4 on bare Cu(111), changing the ligands", "Adsorption of the compounds MCl4 on bare Cu(111), changing the central atom M", "Adsorption of SiCl4 on the close-packed faces of bare metals, changing the metal", "Adsorption of SiCl4 on bare Cu, changing the face", "Adsorption of SiCl4 on the metals, nitrides and oxides that meet in selective deposition, changing the surface"], "definition": "The energy of the slab with one adsorbate, less those of the relaxed clean slab and the free adsorbate, so that a negative one means binding. It has no zero-point, thermal or spin–orbit term.", "slab": "The slab was cut from the bulk crystal, with 4 atomic layers. The lowest 2 are held at the bulk's places. Its cell has 64 Cu, and one adsorbate on one side, which is 1.14 per nm².", "structures": "A value beyond DFT is from single points on r²SCAN+rVV10's lattice and structures, and not at its own minimum. The structure with the adsorbate is the lowest found in which it stays whole, from poses that learned potentials proposed. No atom of it is within bonding distance of the surface, and it has no ordinary hydrogen bond.", "methods": {"RPA": "Exact exchange and the RPA's correlation on PBEsol's orbitals, with PAW, cutoffs of 570 eV for the orbitals and 200 eV for the response, and the DFT code's own corrections for that cutoff and for the mesh. It takes the whole slab, without spin, in a cell 24 Å high, with a shifted 2×2 mesh, and the free adsorbate in a box. The slab has Fermi–Dirac smearing of 0.1 eV.", "the functionals": "Plane-wave PAW DFT, with a dipole correction and Gaussian smearing of 0.2 eV, extrapolated to none. r²SCAN+rVV10 relaxed the slabs at a cutoff of 570 eV with a shifted 2×2 mesh, and their energies are single points with a shifted 4×4 mesh. rev-vdW-DF2 and vdW-DF2 each relaxed the lowest structure and its references again, with no search of its own (so a looser form may be lower in it) and with the slab scaled to its own lattice, at 510 eV (570 for vdW-DF2). The free adsorbate is in a box, at Γ with 0.01 eV of smearing. The DFT code's cutoffs are the middle of a smooth edge, and its single points have its search for lower electronic states. The slab's runs have no spin."}, "known_errors": {"beyond DFT": "This sort of face and adsorbate is unchecked against measurements. Against 16 measured energies of NH₃ and small organic molecules on Cu, Ag, Au and Pt, RPA erred by 0.12 eV (18%) on average, and missed our marks for changes between like cases; r²SCAN+rVV10 erred by 0.22 eV (31%) in the same cases. In tests of convergence alone, a finer mesh or a higher response cutoff moved the RPA by 0.01 eV (1%) on average.", "the functionals": "Against 16 measured energies of NH₃ and small organic molecules on Cu, Ag, Au and Pt, r²SCAN+rVV10 failed our check. It missed them by 0.22 eV on average (31% of their mean), always binding too strongly, and changes between like cases by 0.22 eV (42%). The other methods' errors in the energies were 11% in rev-vdW-DF2, 34% in vdW-DF2 and 55% in RPBE (4 cases). None of those adsorbates had Cl or Si. Against the RPA on its own structures, on Cu, Ru, Mo and TiN, r²SCAN+rVV10 bound molecules more strongly by 0.42 eV on average (44%, in 38 cases), and atoms and radicals by 0.45 eV (12%, in 17). rev-vdW-DF2 did so by 21% and 13%. In 70 random cases, two searches that were at least as thorough as this one differed by over 0.05 eV in five (by up to 1.2 eV, or about 50%), and in a sixth only one of them found a minimum with the molecule whole. So a lower structure is missed in a few per cent or more. In 25 cases, 1.3 to 2 times the area moved the energy by 0.02 eV on average (1%), and 0.19 at most. On ten metallic faces two more held layers moved CO's and O's energies by 0.06 eV on average (2%), and by 0.13 at most."}, "notes": ["In r²SCAN+rVV10 the search also met a lower product of a reaction, so the whole adsorbate is at best metastable."], "adsorption_energy_eV": {"RPA": -0.29, "r²SCAN+rVV10": -0.51, "rev-vdW-DF2": -0.38, "vdW-DF2": -0.36}, "agreement": "All the methods agree on the sign.", "structure": {"about": "In Å, from the slab's nearest atom, with z along the outward normal.", "cell_ang": [[10.07, 0.0, 0.0], [-5.035, 8.721, 0.0], [0.0, 0.0, 27.0]], "adsorbate": ["Si 0.00 1.47 3.82", "Cl 0.00 1.47 5.84", "Cl 0.00 -0.44 3.14", "Cl -1.65 2.42 3.14", "Cl 1.66 2.42 3.14"], "nearest_atoms_of_the_slab": ["Cu 0.00 0.00 0.00", "Cu -1.26 2.19 0.00", "Cu 1.26 2.19 0.00", "Cu 2.52 4.37 -0.01", "Cu -2.52 4.37 -0.01", "Cu 3.78 2.18 -0.01", "Cu 1.26 -2.18 -0.01", "Cu -3.78 2.18 -0.01", "Cu -1.26 -2.18 -0.01", "Cu 0.00 4.37 -0.01"]}, "run_times": ["the RPA on PBEsol's orbitals, in the DFT code (69 atoms): 140 s on one H200.", "the RPA on PBEsol's orbitals, in the DFT code (64 atoms): 138 s on one H100.", "the RPA on PBEsol's orbitals, for the free adsorbate, in the DFT code (5 atoms): 21 s on one H100."]}